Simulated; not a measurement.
{"formula": "Pd6CuGa2", "space_group": "P4_2/mnm", "property": "electric field gradients and quadrupole couplings", "method": {"name": "r²SCAN", "program": "our DFT code", "known_error": "In our tests on 74 crystals, 83 quadrupole couplings of various elements lay typically 10% from the measured ones, and within 25% four times in five, though small ones can be far off."}, "notes": ["The gradients are for atoms at rest. Vzz is the tensor's principal value of largest size. A coupling is the size of eQVzz/h, for the isotope's tabulated quadrupole moment Q (Stone, IAEA, INDC(NDS)-0833, 2021). A site's number counts its element's sites in the structure's order."], "caution": "Some of these results are doubtful; see the notes after them.", "values": {"sites": {"Pd1": {"Vzz_1e21_V_per_m2": 0.67, "asymmetry": 0.85, "isotope": "105Pd", "quadrupole_coupling_size_MHz": 10.7, "highest_NQR_line_MHz": 2.9}, "Pd2": {"Vzz_1e21_V_per_m2": 2.6, "asymmetry": 0.57, "isotope": "105Pd", "quadrupole_coupling_size_MHz": 41.5, "highest_NQR_line_MHz": 11.8}, "Cu": {"Vzz_1e21_V_per_m2": 1.25, "asymmetry": 0.47, "Vzz_axis": "at right angles to c", "isotope": "63Cu", "quadrupole_coupling_size_MHz": 6.66, "highest_NQR_line_MHz": 3.45}, "Ga": {"Vzz_1e21_V_per_m2": -1.65, "asymmetry": 0.27, "isotope": "69Ga", "quadrupole_coupling_size_MHz": 6.84, "highest_NQR_line_MHz": 3.46}}}, "structure": {"cell": {"a": 7.903, "c": 4.106}, "sites": [["Pd", "4f", 0.3693, 0.3693, 0], ["Pd", "8i", 0.0236, 0.3236, 0], ["Cu", "2a", 0, 0, 0], ["Ga", "4g", 0.3041, 0.6959, 0]], "relaxed_in": "r²SCAN", "starting_structure": "a calculated one from the Alexandria database"}, "ground_state": {"method": "r²SCAN", "program": "our DFT code", "energy_above_hull_meV_per_atom": 11, "magnetic_order": "none"}, "notes_on_the_results": {"notes": ["By Löwdin's projections, Cu's d orbitals hold 9.76 electrons, and dxy + dx²−y² − (dxz + dyz)/2 − dz² is 0.00, with z along the axis of Vzz. These counts move charge from anions to cations, so they compare only between sites with like neighbours, and to about 0.03 electron. A positive imbalance makes Vzz more positive, but uneven p orbitals, which aren't counted, often outweigh it.", "The gradient at Pd1 and Pd2 is what is left of large parts that cancel. In our repeats of gradients over 0.3 × 10²¹ V/m² that passed our other checks, our DFT code's and VASP's sizes differed by over a quarter at 3 of 36 sites of Pd and 12 of 55 of Pt.", "At Pd1, Pd2 and Ga, a coarser mesh of k-points may change the gradient by up to a quarter, or by 0.04 × 10²¹ V/m² where it is small.", "Where the asymmetry is near 1, Vzz's sign and axis say little."]}, "run_times": {"this_property": ["Our DFT code, r²SCAN single point with electric field gradients (18 atoms, 704 k-points): 43 s on 16 vCPUs (Intel Xeon).", "Our DFT code, r²SCAN single point with electric field gradients (18 atoms, 350 k-points): 82 s on 4 vCPUs (Intel Xeon).", "Our DFT code, r²SCAN single point (18 atoms, 350 k-points): 1.7 min on 4 vCPUs (Intel Xeon).", "Together these used 24 vCPU-minutes."]}}